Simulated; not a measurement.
{"formula": "ZnO", "space_group": "P6_3mc", "property": "point defect", "of": {"defect": "Pt on Zn's site"}, "method": {"name": "r²SCAN supercell at one k-point, searched from several starting structures in PBEsol, corrected for its size, and set against HSE06's band edges", "program": "VASP 6.6.1, with our DFT code for the band edges and the permittivity, and pydefect 0.10.1 for the correction", "known_error": "Twenty-nine levels of Ti to Cu, nearly all in tetrahedral semiconductors, were 0.2 eV from measured ones on average, but both in gaps of over 3.5 eV were 0.8 too high; formation energies were 0.5 eV off for Schottky and Frenkel pairs, nearly all in halides, and a like calculation of neutral oxygen vacancies was 0.8 eV off; those tests had no 4d or 5d guest."}, "notes": ["Charges from +4 to −2 were calculated, in a supercell of 72 atoms whose images lie 9.7 Å apart. There, at one mean-value k-point, away from Γ, VASP relaxed 30 defect structures with PBEsol, and then, with r²SCAN, the best at each charge that the defect held. A relaxation stops, often at its first step in the second functional, once it is predicted to gain under 4 meV more in the first or 8 meV in the second, and that gain is counted. One that runs out of steps may have up to 50 meV left. The size correction (after Kumagai and Oba) uses a static permittivity of 8.8 to 9.7 by axis.", "Each charge's spin was chosen at a k-point that splits degenerate levels, and in PBEsol unless another came close there, so a higher one may be the true one. Only the nearest neighbours are listed, so longer bonds may be left out.", "Spin–orbit coupling is left out, though it is strong in the 5d shell of Pt, so any level or spin that involves that shell is less sure.", "The remaining notes are on the crystal's structure and ground state.", "The gap of an oxide of Zn, Cd, In or tetravalent Sn in r²SCAN is often half the real one."], "caution": "Some of these results are doubtful; see the notes after them.", "values": {"stable_charges": null, "transition_levels": null, "formation_energy_with_fermi_level_at_valence_band_top_eV": null, "formation_energy_with_fermi_level_in_mid_gap_eV": null}, "structure": {"cell": {"a": 3.235, "c": 5.212}, "sites": [["Zn", "2b", "1/3", "2/3", 0], ["O", "2b", "1/3", "2/3", 0.3795]], "relaxed_in": "r²SCAN", "starting_structure": "a measured one from the Crystallography Open Database"}, "ground_state": {"method": "r²SCAN", "program": "our DFT code", "energy_above_hull_meV_per_atom": 0, "magnetic_order": "none"}, "notes_on_the_results": {"notes": ["The band edges are HSE06's, by our DFT code, 2.5 eV apart. Aligned by the mean electrostatic potential, HSE06's valence-band top lies 0.92 eV below r²SCAN's, and its conduction-band bottom 0.38 eV above r²SCAN's, whose gap is 1.23 eV with the supercell's settings. Unless it is said below, a deep level stays put while those edges move, so its depth changes by that edge's shift.", "The defect's levels aren't settled, since at a charge of +4 a run didn't finish or didn't settle.", "The study goes on without counting those runs of the defect, so none of the numbers below is settled. As the Fermi level rises through the gap, the defect's charge goes from +2 to +1, then 0, then −1. (+2/+1) lies 0.77 eV above the valence-band top and 1.76 eV below the conduction-band bottom. (+1/0) lies 1.68 eV above the valence-band top and 0.85 eV below the conduction-band bottom. (0/−1) lies 2.32 eV above the valence-band top and 0.21 eV below the conduction-band bottom.", "At a charge of +2, with two unpaired electrons and 51% of the atoms' spin on one Pt, it has 5 O at 2.01 to 2.08 Å, where Zn had 4 O at 1.97 Å, and lies 0.3 Å off the site, and one O atom has moved 0.9 Å towards the defect's site. At a charge of +1, with one unpaired electron and 83% of the atoms' spin on one Pt and one O, it has 5 O at 2.04 to 2.24 Å, where Zn had 4 O at 1.97 Å, and lies 0.4 Å off the site, and one O atom has moved 0.8 Å towards the defect's site. At a charge of 0, with two unpaired electrons and 61% of the atoms' spin on one Pt, it has 4 O at 2.04 to 2.26 Å, where Zn had 4 O at 1.97 Å, and lies 0.5 Å off the site. At a charge of −1, with one unpaired electron and 62% of the atoms' spin on one Pt, it has 3 O at 2.05 to 2.34 Å, where Zn had 4 O at 1.97 Å (of which 1 O is now 2.86 Å away), and lies 0.8 Å off the site.", "Formation energy, not settled: 2.73 eV with the Fermi level in mid-gap (0.70 eV at the valence-band top and 2.93 eV at the conduction-band bottom), under the conditions of growth that favour the defect most, with chemical potentials, counted from the elements at 0 K, of 0.00 eV for Pt and −2.17 eV for Zn, in equilibrium with O₂ gas at 1000 K and 1 bar and elemental Pt.", "At a charge of 0 the defect can capture a hole from the valence-band top, which frees 1.68 eV. Its luminescence isn't settled, since its levels aren't, so these numbers are only for information. The atoms then move, by 15.5 amu^½ Å in mass-weighted distance, and give 0.81 eV to phonons, so the emission peaks at 0.87 eV. Of that relaxation, 0.22 eV is the correction for the cell's size, mostly for the ions' polarisation beyond it. The motion and its forces are only those within the cell. By the forces that set off that motion, the phonons' mean energy is 36 meV, and so the Huang–Rhys factor is 23. That makes the band 0.40 eV wide at half its height in the cold, and 0.52 eV at 300 K. The two states' parabolas cross 0.24 eV up, which is the classical barrier to capture without light. Any error in HSE06's gap passes into these energies.", "At a charge of +4 at least one starting structure didn't settle, or rearranged the whole cell, and is left out. Where Pt has a partly filled d or f shell, its levels are less sure, since r²SCAN misplaces such a shell. The spin isn't settled, since with no unpaired electrons the charge of +2 lies only about 0.03 eV higher than with two; and with three unpaired electrons the charge of +1 lies only about 0.10 eV higher than with one.", "No functional gave this defect settled charges or levels, so there are none to compare.", "Across a series of dopants on Zn's site in this crystal, r²SCAN and HSE06 mostly agree on the trend of the levels that both give as values. Among 14 dopants, 63 pairs of those levels have the same charges and lie at least 5% of the gap apart in some functional, and both put 62 of these pairs in the same order. That leaves out any level that one of them doesn't settle, on which they may agree less. On whether a dopant can turn positive, negative, both or neither anywhere in the gap, they agree for 13 of the 13 whose stable charges both give. DD-RSH-CAM has too few of those levels to be compared."]}, "run_times": {"this_property": ["Our DFT code, r²SCAN single point (4 atoms, 245 k-points): 4 s on 4 vCPUs (Intel Xeon Platinum 8488C).", "Our DFT code, HSE06 single point with band energies (4 atoms, 405 k-points, bands at 1 k-point): 16 s on 16 vCPUs (AMD EPYC).", "Our DFT code, r²SCAN single point with band energies (4 atoms, 486 k-points, bands at 4 k-points): 6 s on 4 vCPUs (Intel Xeon Platinum 8488C).", "Our DFT code, r²SCAN DFPT Γ-point phonons, permittivity and Born charges with their ground state (4 atoms, 600 k-points, further k-points of its own for the field's response): 44 s on 4 vCPUs (Intel Xeon).", "pydefect, finite-size charge corrections, 33 runs: 2 to 4 s each on 4 vCPUs (AMD EPYC), summing to 97 s.", "Its runs, timed or not, include those on the perfect crystal, and any on an element, but not those behind its hull of competing phases."]}}